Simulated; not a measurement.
{"formula": "AgMo3O6(PO4)2", "space_group": "P2_1/m", "property": "Bader charges", "method": {"name": "r²SCAN+U (U = 2.7 eV on Mo), with Bader's analysis of the density", "program": "our DFT code", "known_error": "In our tests on over 100 crystals, our DFT code's and VASP's mean charges of an element differed by 0.01 e in the median, and by about 0.3 e at most, in perchlorates, where our DFT code's match a calculation with all the electrons."}, "notes": ["Sites are numbered by element in the order of the structure's list, and are given only where an element's atoms differ by 0.05 e or more.", "A Bader charge is not an oxidation state: in a salt it's usually smaller, and in an alloy it also counts how the atoms share the space.", "Our own script averages the atoms' charges, and gives any maximum of the density on a bond between two like atoms of a non-metal or metalloid to those atoms.", "The remaining notes are on the crystal's structure and ground state.", "The gap in r²SCAN+U may be too narrow, but a U on Mo or W can also open a gap in a crystal that is really a metal.", "r²SCAN+U can choose the wrong magnetic order, or give one to a crystal that really has none.", "A U can give moments to a compound with one d electron that really has none, as it does the metal SrVO₃, and VO₂, whose ions really pair."], "caution": "The crystal's structure or ground state is in some doubt; see the notes after the results.", "structure": {"cell": {"a": 8.147, "b": 6.404, "c": 10.541, "beta": 110.93}, "sites": [["Ag", "2e", -0.016, 0.25, 0.2333], ["Mo", "2e", 0.3292, 0.25, 0.8765], ["Mo", "2e", 0.7485, 0.25, 0.5059], ["Mo", "2e", 0.7647, 0.25, 0.8289], ["P", "2e", 0.3435, 0.25, 0.5607], ["P", "2e", 0.3775, 0.25, 0.1999], ["O", "2e", 0.2747, 0.25, 0.6782], ["O", "2e", 0.4452, 0.25, 0.0814], ["O", "2e", 0.5332, 0.25, 0.3329], ["O", "2e", 0.5443, 0.25, 0.6139], ["O", "2e", 0.5696, 0.25, 0.8836], ["O", "2e", 0.8736, 0.25, 0.7022], ["O", "2e", 0.9026, 0.25, 0.4345], ["O", "2e", 0.9369, 0.25, 0.9756], ["O", "4f", 0.2079, 0.0307, 0.8709], ["O", "4f", 0.2581, 0.06, 0.1906], ["O", "4f", 0.2693, 0.0594, 0.4706]], "relaxed_in": "r²SCAN+U (U = 2.7 eV on Mo)", "starting_structure": "a measured one from the Crystallography Open Database"}, "values": {"mean_charges_e": {"Ag": 0.86, "Mo": 2.81, "P": 3.91, "O": -1.22}, "charges_of_unlike_sites_e": {"Mo1": 2.84, "Mo2": 2.7, "Mo3": 2.9, "O1": -1.45, "O2": -1.46, "O3": -1.49, "O4": -1.53, "O5": -1.08, "O6": -1.0, "O7": -0.82, "O8": -0.76, "O9": -0.86, "O10": -1.44, "O11": -1.45}, "mean_basin_volumes_Å3": {"Ag": 19.2, "Mo": 9.6, "P": 2.7, "O": 14.5}}, "ground_state": {"method": "r²SCAN+U", "program": "our DFT code", "energy_above_hull_meV_per_atom": 4, "magnetic_order": "ferromagnetic", "kind_of_order_is_decided_in_this_method": false}, "notes_on_the_results": {"notes": ["The remaining notes are on the crystal's structure and ground state.", "The magnetic order is undecided, since the lowest states are too close to rank with confidence.", "The gap depends on the order: in r²SCAN+U and on the same k-points, another state, with opposed spins and no net moment, has a gap that is 0.16 eV wider."]}, "run_times": {"this_property": ["Our DFT code, r²SCAN+U single point with Bader charges (40 atoms, 90 k-points, spin-polarised): 1.9 min on 16 vCPUs (AMD EPYC)."]}}